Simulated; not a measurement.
{"formula": "K4HgSb2", "space_group": "R-3m", "property": "orbital make-up of the electronic states", "method": {"name": "r²SCAN+rVV10, with Löwdin's projections of the states", "program": "our DFT code", "known_error": "In our tests on 61 crystals, our DFT code and VASP agreed within 0.05 eV on a centre and 1 point on a share nine times in ten, but another choice of orbitals often changes a share by 10 to 60% of itself, and typically moves a centre by 0.1 eV, or by 0.3 for an early metal's d and 0.7 for a metal's p."}, "notes": ["Our DFT code projects the states on free atoms' orbitals, made orthogonal by Löwdin's method, and our own script averages over energy, so counts and shares are approximate.", "A shell's centre is the mean energy of the middle 80% of its filled states, over all its element's atoms, and its marks are the means around their 10% and 90% points. Its count includes its share of the bonds, so a formally empty shell has one too.", "Energies are from the valence-band top, and states are counted down to −17 eV. A shell may have gaps between its marks, so its centre is a mean and needn't be a level. Weight in a distant band can pull a mark far out, and the centre too.", "The shares of the highest filled and the lowest empty state are means over any states that are degenerate with them. Those within 0.3 eV can differ, since a flatter band nearby can outweigh that state.", "These states are calculated without spin–orbit coupling, which would split Hg 5d and Sb 5p.", "The remaining notes are on the crystal's structure and ground state.", "The gap in r²SCAN+rVV10 is typically 20 to 30% too narrow, by our tests.", "With spin–orbit coupling a gap in r²SCAN+rVV10 is usually too narrow, so it needn't be nearer the real one than the gap without."], "caution": "Some of these results are doubtful; see the notes after them.", "structure": {"cell": {"a": 5.957, "c": 29.637}, "sites": [["K", "6c", 0, 0, 0.2075], ["K", "6c", 0, 0, 0.3845], ["Hg", "3a", 0, 0, 0], ["Sb", "6c", 0, 0, 0.0895]], "relaxed_in": "r²SCAN+rVV10", "starting_structure": "a calculated one from the Open Quantum Materials Database"}, "values": {"filled_shells": {"K 3p": {"electrons_per_atom": 6.0, "centre_eV": -14.59, "lower_mark_eV": -14.7, "upper_mark_eV": -14.4}, "Hg 5d": {"electrons_per_atom": 9.9, "centre_eV": -7.07, "lower_mark_eV": -7.8, "upper_mark_eV": -6.7}, "Sb 5s": {"electrons_per_atom": 1.8, "centre_eV": -8.02, "lower_mark_eV": -9.2, "upper_mark_eV": -5.3}, "Sb 5p": {"electrons_per_atom": 4.6, "centre_eV": -0.76, "lower_mark_eV": -2.6, "upper_mark_eV": -0.1}}, "shares_within_0.3_eV_of_the_valence_band_top_percent": {"Sb 5p": 92, "Hg 5d": 2, "the rest": 6}, "shares_within_0.3_eV_of_the_conduction_band_bottom_percent": {"Sb 5p": 13, "Sb 5s": 5, "the rest": 82}, "shares_of_the_highest_filled_state_percent": {"Sb 5p": 95, "Hg 5d": 2, "the rest": 4}, "shares_of_the_lowest_empty_state_percent": {"Sb 5s": 24, "Sb 5p": 12, "Hg 5d": 2, "the rest": 62}}, "ground_state": {"method": "r²SCAN+rVV10", "program": "our DFT code", "energy_above_hull_meV_per_atom": 0, "magnetic_order": "none"}, "notes_on_the_results": {"notes": ["The highest energy at which K 3p holds most of the states is −14.41 eV, and the next band begins 5.15 eV above that.", "The rest of the states lies in shells that aren't named, such as most elements' outer s, or in no orbital, as between the atoms. At the conduction-band bottom it is so large that the named shells are a poor description. Most metals' empty p shells aren't projected on, so their neighbours' counts and shares take in part of that weight."]}, "run_times": {"this_property": ["Our DFT code, r²SCAN+rVV10 single point with density of states (7 atoms, 5×5×5 k-mesh, 11×11×11 k-mesh for the density of states): 13 s on 16 vCPUs (AMD EPYC)."]}}